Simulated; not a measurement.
{"formula": "Ca2Zn3Ga", "space_group": "Cm", "property": "orbital make-up of the electronic states", "method": {"name": "r²SCAN, with Löwdin's projections of the states", "program": "our DFT code", "known_error": "In our tests on 61 crystals, our DFT code and VASP agreed within 0.05 eV on a centre and 1 point on a share nine times in ten, but another choice of orbitals often changes a share by 10 to 60% of itself, and typically moves a centre by 0.1 eV, or by 0.3 for an early metal's d and 0.7 for a metal's p."}, "notes": ["Our DFT code projects the states on free atoms' orbitals, made orthogonal by Löwdin's method, and our own script averages over energy, so counts and shares are approximate.", "A shell's centre is the mean energy of the middle 80% of its filled states, over all its element's atoms, and its marks are the means around their 10% and 90% points. Its count includes its share of the bonds, so a formally empty shell has one too.", "In our tests against measurement (in arXiv:1505.05245 and arXiv:2007.11150), r²SCAN put the d states of Zn and Cd 1.6 to 3.2 eV too high.", "Energies are from the Fermi level, and states are counted down to −17 eV. A shell may have gaps between its marks, so its centre is a mean and needn't be a level. Weight in a distant band can pull a mark far out, and the centre too.", "Densities of states are of both spins, and are converged to about 5%, except beside narrow peaks and in dips. Those at the Fermi level are averaged over about 0.1 eV, so beside a steep edge they take in its tail.", "The empty d shell of Ca is projected on for the shares, and not for the counts.", "The d shell of Ca is wide enough to take in part of the neighbours' states, so its weight at the Fermi level can be too high."], "caution": "Some of these results are doubtful; see the notes after them.", "structure": {"cell": {"a": 10.524, "b": 4.453, "c": 7.29, "beta": 133.32}, "sites": [["Ca", "2a", 0, 0, 0], ["Ca", "2a", 0.0893, 0, 0.5924], ["Zn", "2a", 0.3797, 0, 0.5791], ["Zn", "2a", 0.3826, 0, 0.1856], ["Zn", "2a", 0.7097, 0, 0.0227], ["Ga", "2a", 0.709, 0, 0.4033]], "relaxed_in": "r²SCAN", "starting_structure": "a calculated one from the Materials Project"}, "values": {"filled_shells": {"Zn 3d": {"electrons_per_atom": 10.0, "centre_eV": -7.32, "lower_mark_eV": -7.6, "upper_mark_eV": -7.0}, "Ga 4s": {"electrons_per_atom": 1.6, "centre_eV": -6.17, "lower_mark_eV": -8.2, "upper_mark_eV": -2.4}, "Ga 4p": {"electrons_per_atom": 3.6, "centre_eV": -1.98, "lower_mark_eV": -5.3, "upper_mark_eV": -0.4}}, "states_at_the_fermi_level_per_eV_per_atom": 0.38, "mean_states_per_eV_per_atom_in_ranges_from_the_fermi_level": {"−1.5 to 0 eV": 0.48, "−0.3 to 0 eV": 0.46, "0 to 0.3 eV": 0.38, "0 to 1.5 eV": 0.39}, "shares_at_the_fermi_level_percent": {"Ca 3d": 41, "Ga 4p": 16, "Ga 4s": 1, "Zn 3d": 1, "the rest": 41}, "states_at_the_fermi_level_per_eV_per_atom_of_its_element": {"Ca 3d": 0.47, "Zn 3d": 0.006, "Ga 4s": 0.025, "Ga 4p": 0.37}}, "ground_state": {"method": "r²SCAN", "program": "our DFT code", "energy_above_hull_meV_per_atom": 0, "magnetic_order": "none"}, "notes_on_the_results": {"notes": ["Within 1.5 eV of the Fermi level the density of states, per eV and atom and averaged over about 0.1 eV, is highest (0.61) at −0.70 eV. It stays above half of that from −1.98 to +0.93 eV, which reaches beyond those 1.5 eV. Within 1.5 eV of the Fermi level it is lowest (0.26) at +1.05 eV.", "The rest of the states lies in shells that aren't named, such as most elements' outer s, or in no orbital, as between the atoms. At the Fermi level it is so large that the named shells are a poor description. Most metals' empty p shells aren't projected on, so their neighbours' counts and shares take in part of that weight."]}, "run_times": {"this_property": ["Our DFT code, r²SCAN single point with density of states, 2 runs (6 atoms, 9×9×9 k-mesh, 17×17×17 k-mesh for the density of states): 58 to 90 s each on 16 vCPUs (AMD EPYC).", "Of these, the runs added for the analysis of the shells (methods run: r²SCAN) used 24 vCPU-minutes.", "Of these, the runs added for the analysis of the Fermi level (methods run: r²SCAN) used 15 vCPU-minutes.", "A calculation may also rest on runs that weren't added for it."]}}